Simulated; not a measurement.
{"formula": "Y3ZnGe3", "space_group": "C2/m", "property": "Bader charges", "method": {"name": "r²SCAN, with Bader's analysis of the density", "program": "our DFT code", "known_error": "In our tests on over 100 crystals, our DFT code's and VASP's mean charges of an element differed by 0.01 e in the median, and by about 0.3 e at most, in perchlorates, where our DFT code's match a calculation with all the electrons."}, "notes": ["Sites are numbered by element in the order of the structure's list, and are given only where an element's atoms differ by 0.05 e or more.", "A Bader charge is not an oxidation state: in a salt it's usually smaller, and in an alloy it also counts how the atoms share the space.", "Our own script averages the atoms' charges, and gives any maximum of the density on a bond between two like atoms of a non-metal or metalloid to those atoms.", "Electrons between the atoms, as in an electride, count as an atom's unless the density has a maximum there."], "caution": "The crystal's structure or ground state is in some doubt; see the notes after the results.", "values": {"mean_charges_e": {"Y": 1.53, "Zn": -0.25, "Ge": -1.45}, "charges_of_unlike_sites_e": {"Ge1": -1.19, "Ge2": -1.57, "Ge3": -1.6}, "mean_basin_volumes_Å3": {"Y": 17.0, "Zn": 17.3, "Ge": 27.3}}, "structure": {"cell": {"a": 10.828, "b": 4.234, "c": 13.886, "beta": 109.21}, "sites": [["Y", "4i", 0.021, 0, 0.3786], ["Y", "4i", 0.1034, 0, 0.9223], ["Y", "4i", 0.2398, 0, 0.2259], ["Zn", "4i", 0.2712, 0, 0.6087], ["Ge", "4i", 0.3593, 0, 0.4513], ["Ge", "4i", 0.3804, 0, 0.9236], ["Ge", "4i", 0.4783, 0, 0.7724]], "relaxed_in": "r²SCAN", "starting_structure": "a calculated one from the Alexandria database"}, "ground_state": {"method": "r²SCAN", "program": "our DFT code", "energy_above_hull_meV_per_atom": 52, "magnetic_order": "ferromagnetic"}, "notes_on_the_results": {"notes": ["The remaining notes are on the crystal's structure and ground state.", "DFT often gives a metal weak moments that the real one lacks, so this one's may not be real."]}, "run_times": {"this_property": ["Our DFT code, r²SCAN single point with Bader charges (14 atoms, 288 k-points, spin-polarised): 60 s on 16 vCPUs (AMD EPYC)."]}}